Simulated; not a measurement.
{"formula": "C8H7F3O", "space_group": "P2_12_12_1", "property": "relaxed structure and formation energy", "method": {"name": "r²SCAN+rVV10", "program": "dft", "known_error": "On molecular and organic crystals with hydrogen in our tests, none with a Hubbard U, it put 14 formation energies 0.1 eV per atom below their measured enthalpies, and made volumes 5% too small, on average. Its competing phases and elements may have used any of our builds. Put on one zero, their energies agreed within 0.13 meV per atom in nine of ten, but about one magnetic run in fifty ended in another state."}, "notes": ["The hull is built from a list of measured and predicted phases of these elements, in the same method. Most of those were relaxed by a learned potential and then loosely by DFT, which in a few left the potential's cell as it was.", "The formation energy leaves out zero-point energy, which matters with so much hydrogen.", "The cohesive energy is relative to free atoms, and not to free molecules.", "An organic compound can lie far above the hull and still keep, since its bonds change only over high barriers.", "The groups are judged by their atoms' distances, and leave out bonds to metals.", "A label such as C1 counts that element's sites, in the structure's order.", "The formation energy is relative to graphite, H₂ molecules, O₂ molecules and F₂ molecules.", "Our list of phases has no other structure of this formula, so none was compared.", "In a crystal of molecules, the gap in r²SCAN+rVV10 was typically 35 to 45% narrower than by G₀W₀ in our tests."], "values": {"formation_energy_eV_per_atom": -0.52, "energy_above_hull_meV_per_atom": 229, "cohesive_energy_eV_per_atom": 4.92, "band_gap_eV": 4.4, "gap_is_direct": false, "least_direct_gap_eV": 4.72, "density_g_per_cm3": 1.58, "volume_Å3_per_atom": 9.77, "magnetic_order": "none", "covalent_groups_of_non_metals_per_formula_unit": {"C8H7F3O": 1}, "dimensions_of_bonding": 0, "is_polar": false, "nearest_neighbours_Å": {"H–O": 0.98, "C–H": 1.08, "C–F": 1.34, "C–C": 1.39}, "neighbours": {"C1": "1 H at 1.10 Å, 1 O at 1.42 Å and 2 C at 1.51 and 1.53 Å", "C2, C3, C6, C7 and C8": "1 H at 1.08 Å and 2 C at 1.39 Å (C–C–C 120°)", "C4": "3 F (1 at 1.34 and 2 at 1.35 Å) and 1 C at 1.53 Å", "C5": "3 C (2 at 1.39 and 1 at 1.51 Å)", "H1, H2, H3, H4, H5 and H7": "1 C at 1.08 to 1.10 Å", "H6": "1 O at 0.98 Å, facing 1 O at 1.76 Å (O–H···O 176°)", "O": "1 H at 0.98 Å and 1 C at 1.42 Å", "F1, F2 and F3": "1 C at 1.34 to 1.35 Å"}, "lowest_mixture_of_other_formulas": [{"formula": "C", "share_of_atoms": 0.395}, {"formula": "(H3O)(HF)3F", "space_group": "P-1", "share_of_atoms": 0.289, "formation_energy_eV_per_atom": -1.541, "structure_is_from": "the Materials Project"}, {"formula": "(H3O)(HF)F", "space_group": "P2_1/c", "share_of_atoms": 0.184, "formation_energy_eV_per_atom": -1.46, "structure_is_from": "the Materials Project"}, {"formula": "CH4", "space_group": "I-43m", "share_of_atoms": 0.132, "formation_energy_eV_per_atom": -0.258, "structure_is_from": "the Materials Project"}], "energy_above_that_mixture_meV_per_atom": 229}, "structure": {"cell": {"a": 4.7, "b": 9.689, "c": 16.3}, "sites": [["C", "4a", 0.037, 0.1285, 0.4021], ["C", "4a", 0.0505, 0.5717, 0.2454], ["C", "4a", 0.0267, 0.2297, 0.758], ["C", "4a", 0.0637, 0.4972, 0.0546], ["C", "4a", 0.1198, 0.652, 0.1773], ["C", "4a", 0.0935, 0.3113, 0.8255], ["C", "4a", 0.1935, 0.5897, 0.3192], ["C", "4a", 0.1696, 0.2474, 0.684], ["H", "4a", -0.0187, 0.2962, 0.8828], ["H", "4a", 0.1375, 0.6517, 0.737], ["H", "4a", 0.1178, 0.9955, 0.259], ["H", "4a", 0.1358, 0.5271, 0.3718], ["H", "4a", 0.1205, 0.1812, 0.6323], ["H", "4a", 0.1737, 0.2493, 0.4899], ["H", "4a", 0.2634, 0.1126, 0.3892], ["O", "4a", 0.001, 0.7399, 0.0429], ["F", "4a", 0.0196, 0.3836, 0.0996], ["F", "4a", 0.0752, 0.9807, 0.517], ["F", "4a", 0.156, 0.4979, 0.5367]], "relaxed_in": "r²SCAN+rVV10", "before_relaxation": {"source": "a measured one from the Crystallography Open Database", "space_group": "P2_12_12_1", "cell": {"a": 4.881, "b": 9.449, "c": 16.934}, "sites": [["C", "4a", 0.0273, 0.1122, 0.4084], ["C", "4a", 0.0394, 0.5615, 0.2353], ["C", "4a", 0.0432, 0.2434, 0.7476], ["C", "4a", 0.0778, 0.4815, 0.0502], ["C", "4a", 0.117, 0.6384, 0.169], ["C", "4a", 0.1206, 0.3199, 0.8127], ["C", "4a", 0.1696, 0.5831, 0.3068], ["C", "4a", 0.1742, 0.2629, 0.6756], ["H", "4a", 0.029, 0.306, 0.862], ["H", "4a", 0.09, 0.675, 0.7493], ["H", "4a", 0.109, 0.995, 0.2706], ["H", "4a", 0.114, 0.527, 0.353], ["H", "4a", 0.131, 0.206, 0.6306], ["H", "4a", 0.141, 0.241, 0.4857], ["H", "4a", 0.222, 0.095, 0.3977], ["O", "4a", 0.0068, 0.7283, 0.0392], ["F", "4a", 0.051, 0.3646, 0.0934], ["F", "4a", 0.0549, 0.9591, 0.5181], ["F", "4a", 0.1544, 0.5077, 0.5312]]}}, "measured": ["Measured at 100 K: a = 4.881 Å, b = 9.449 Å and c = 16.934 Å (Journal of the American Chemical Society, 2006; COD 4110676). The relaxed volume is 5.0% smaller. In the measured cell, the relaxed fractional coordinates put every atom but H within 0.27 Å of its measured place, and every H within 0.44 Å. A measured place of H is often rough, above all where it was found with X-rays, which hardly see H and put it too near the atom that it is bonded to."], "notes_on_the_results": {"notes": ["DFT reaches this structure both by itself and after a learned potential has taken the relaxation's first steps. No distortion of lower symmetry was looked for, except any that an order of spins or orbitals brings, so the crystal may be unstable against one.", "The strongest bonds, judged by their lengths, form separate C₈H₇OF₃ groups, and the shortest contact between those is H–O at 1.76 Å. Between atoms other than H it is O–O at 2.74 Å.", "No moments survive from a start with parallel spins.", "The band gap is indirect, from the zone-boundary point k = (0.5, 0.5, 0) to Γ. The least direct gap lies at a point near k = (0.47, 0.28, 0.08). Here k is in the reciprocal axes of the conventional cell."]}, "run_times": {"relaxation_and_ground_state": ["The learned potential PET-MAD, first guess at the structure, which DFT may not use (76 atoms): 35 s on 4 vCPUs (Intel Xeon).", "r²SCAN+rVV10 single point, 2 runs (76 atoms, 12 k-points, spin-polarised): 28 to 64 s each on 16 vCPUs (Intel Xeon).", "r²SCAN+rVV10 relaxation, 3 runs (76 atoms): from 31 s (8 k-points, 13 steps) to 47 s (60 k-points, 2 steps) on 16 vCPUs (Intel Xeon), summing to 2.0 min.", "r²SCAN+rVV10 single point with band energies, 2 runs (76 atoms, 16 k-points): 52 s (bands at 17 k-points) and 87 s (bands at 37 k-points) on 16 vCPUs (Intel Xeon).", "Together these used 97 vCPU-minutes."]}}